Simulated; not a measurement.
{"formula": "Rb2CO3", "space_group": "P2_1/c", "property": "relaxed structure and ground state", "method": {"name": "vdW-DF2", "program": "VASP 6.6.1", "in_general": "The crystal is relaxed with density functional theory in VASP, a plane-wave PAW code, using vdW-DF2, a nonlocal van der Waals functional, with spin. DFT starts from a learned potential's guess (PET-MAD or PET-OMat) where that lies near the starting structure, and from the starting structure too where the guess goes far. A few collinear magnetic orders are tried wherever a moment survives, and the relaxation keeps the starting symmetry unless such an order lowers it. All this is at 0 K, for perfectly ordered crystals, without zero-point energy, spin–orbit coupling or a Hubbard U. VASP gives the energies, forces and stresses, and our own optimiser moves the atoms and the cell, with the stress corrected for the finite cutoff."}, "structure": {"cell": {"a": 6.009, "b": 10.392, "c": 7.248, "beta": 98.3}, "sites": [["Rb", "4e", 0.2368, 0.2365, 0.4711], ["Rb", "4e", 0.2577, 0.5824, 0.29], ["C", "4e", 0.2543, 0.5828, 0.7507], ["O", "4e", 0.0937, 0.6356, 0.8293], ["O", "4e", 0.2371, 0.0371, 0.1938], ["O", "4e", 0.4325, 0.6499, 0.7256]], "relaxed_in": "vdW-DF2", "starting_structure": "a measured one from the Crystallography Open Database", "before_relaxation": {"space_group": "P2_1/c", "cell": {"a": 5.875, "b": 10.129, "c": 7.307, "beta": 97.29}, "sites": [["Rb", "4e", 0.2386, 0.2344, 0.4765], ["Rb", "4e", 0.2568, 0.5824, 0.2965], ["C", "4e", 0.2623, 0.5824, 0.7557], ["O", "4e", 0.1015, 0.6343, 0.8344], ["O", "4e", 0.2449, 0.0373, 0.1994], ["O", "4e", 0.4406, 0.6501, 0.7333]]}}, "values": {"volume_Å3_per_atom": 18.66, "density_g_per_cm3": 3.43, "formation_energy_eV_per_atom": -1.908, "band_gap_eV": 3.29, "least_direct_gap_eV": 3.29, "magnetic_order": "none"}, "measured": ["Measured at an unlisted temperature: a = 5.875 Å, b = 10.129 Å, c = 7.307 Å and β = 97.29° (Chemistry - A European Journal 11, 1119, 2005; COD 1536449). The relaxed volume is 3.8% larger. In the measured cell, the relaxed fractional coordinates put every atom within 0.07 Å of its measured place."], "notes_on_the_results": {"notes": ["Relaxed Rb₂CO₃: space group P2_1/c, 24 atoms in the primitive cell, 18.66 Å³ per atom, 3.43 g/cm³", "Neighbours: Rb1 has 6 O at 2.82 to 3.03 Å [RbO₆ octahedron, angles 83 to 104°]. Rb2 has 9 O at 3.03 to 3.39 Å. C has 3 O at 1.31 Å. O1 has 1 C at 1.31 Å and 5 Rb at 2.82 to 3.39 Å. O2 has 1 C at 1.31 Å and 5 Rb at 2.85 to 3.20 Å. O3 has 1 C at 1.31 Å and 5 Rb at 2.86 to 3.26 Å. The shortest Rb–C distance is 3.34 Å and Rb–Rb 3.63 Å.", "DFT ends in this structure both from the starting structure and from a learned potential's guess.", "Formation energy: −1.908 eV per atom, from bcc Rb (space group Im-3m), graphite (space group P6_3/mmc) and O₂ molecules.", "Magnetism: no moments survive from a start with parallel spins.", "Band gap (vdW-DF2): 3.29 eV, direct, at Γ. The valence bands are as high at the zone-boundary point k = (0, 0, 0.5), to within 0.01 eV. Here k is in the reciprocal axes of the conventional cell."]}, "run_times": {"this_calculation": ["VASP, vdW-DF2 single point, 3 runs (24 atoms): from 2.8 min (48 k-points) to 9.1 min (12 k-points, spin-polarised, light settings) on 32 vCPUs, summing to 15 min.", "The learned potential PET-OMat, finite-difference Hessian to precondition DFT's relaxation, 3 runs (24 atoms): 8 to 13 s each on 4 vCPUs (Intel Xeon), summing to 31 s.", "VASP, vdW-DF2 relaxation, 3 runs (24 atoms): from 9.2 min (12 k-points, 3 steps) to 14 min (12 k-points, 9 steps) on 32 vCPUs (AMD EPYC), summing to 35 min.", "VASP, vdW-DF2 single point with band energies (24 atoms, 24 k-points, bands at 102 k-points): 11 min on 32 vCPUs (AMD EPYC).", "Together these used 33 vCPU-hours."]}}